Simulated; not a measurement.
{"formula": "Cs3U2NpSe6", "space_group": "C2/m", "property": "magnetic ground state among collinear orders", "method": {"name": "r²SCAN+rVV10", "program": "dft", "known_error": "On compounds of Ce, Yb and the actinides in our tests, it told rightly whether a magnet has a net moment or is an antiferromagnet in 29 of 41, and gave moments to 30 of 43 that have no magnetic order."}, "notes": ["The moments are spins alone, and a site's is that within a sphere whose radius is about 0.4 of its atom's shortest bond.", "A label such as Se1 counts that element's sites, in the structure's order.", "The values with spin–orbit coupling rest on a further run, with no atom moved and the spins started along c. All the others leave it out. A small change in an actinide's spin doesn't show that the coupling matters little.", "The polarisation is averaged over about 0.1 eV.", "A partly filled 5f shell has several states in r²SCAN, and a calculation can end in one that is up to 0.1 eV per atom above the lowest, with another gap and another ranking of the magnetic orders.", "The moments on uranium and neptunium are the spins alone, without the orbital moment, which opposes the spin and is usually as large or larger. The real moments on uranium and neptunium, and their order, may be quite different, or they may vanish.", "r²SCAN+rVV10 can give a metal moments that are too large, or that the real one lacks, and can choose the wrong order."], "caution": "Some of these results are doubtful; see the notes after them.", "values": {"magnetic_order": "ferromagnetic", "kind_of_order_is_decided_in_this_method": false, "net_moment_μB_per_formula_unit": 10.0, "magnetisation_T": 0.29, "site_moments_μB": {"U": 2.67, "Np": 3.77, "Se1": -0.04, "Se2": -0.04}, "spin_polarisation_at_fermi_level_percent": 100, "whole_band_gap_of_the_insulating_spin_eV": 2.76, "with_spin_orbit": {"sizes_of_spin_moments_μB": {"U": 2.51, "Np": 3.62}, "net_spin_moment_μB_per_formula_unit": 9.65}, "without_it_on_the_same_k_points": {"sizes_of_spin_moments_μB": {"U": 2.69, "Np": 3.75}, "net_spin_moment_μB_per_formula_unit": 10.0}, "list_of_orders": [{"order": "spins opposed in 2/3 of the U–U pairs at 4.35 Å, 1/3 of the Np–U pairs at 4.35 Å and all of the U–U pairs at 8.69 Å", "energy_meV_per_magnetic_atom": -55}, {"order": "spins opposed in 2/3 of the U–U pairs at 4.35 Å, 2/3 of the Np–U pairs at 4.35 Å and all of the U–U pairs at 8.69 Å", "energy_meV_per_magnetic_atom": -53}, {"order": "spins opposed in none of the U–U pairs at 4.35 Å, none of the Np–U pairs at 4.35 Å and all of the U–U pairs at 8.69 Å", "energy_meV_per_magnetic_atom": -7.0}, {"order": "parallel spins", "energy_meV_per_magnetic_atom": 0}, {"order": "spins opposed in all of the U–U pairs at 4.35 Å, half of the Np–U pairs at 4.35 Å and none of the U–U pairs at 8.69 Å", "energy_meV_per_magnetic_atom": 13.0}, {"order": "Np opposed to U (spins opposed in none of the U–U pairs at 4.35 Å, all of the Np–U pairs at 4.35 Å and none of the U–U pairs at 8.69 Å)", "energy_meV_per_magnetic_atom": 13.4}]}, "structure": {"cell": {"a": 7.508, "b": 13.015, "c": 8.695, "beta": 106.7}, "sites": [["Cs", "2a", 0, 0, 0], ["Cs", "4g", 0, 0.3338, 0], ["U", "4h", 0, 0.1668, 0.5], ["Np", "2d", 0, 0.5, 0.5], ["Se", "4i", 0.2298, 0, 0.6907], ["Se", "8j", 0.2308, 0.3334, 0.6906]], "relaxed_in": "r²SCAN+rVV10", "starting_structure": "a calculated one from the Alexandria database"}, "ground_state": {"method": "r²SCAN+rVV10", "program": "dft", "energy_above_hull_meV_per_atom": 0}, "notes_on_the_results": {"notes": ["By their coarse meshes of k-points, the list's energies can be several meV off.", "The magnetic order is undecided, since the states that were compared may fill their orbitals differently. The values are for the one that ends lowest.", "This is the lowest state found from 14 collinear starts. The list's distances and energies, per U or Np atom, are from rougher runs with fewer k-points, on the structure relaxed from parallel spins. With the two compared states relaxed and with the full k-points, the best other state lies 15.2 meV per U or Np atom higher. The list leaves out further states, from +3.4 up.", "The rougher runs and the final ones disagree by far more than their k-points explain, so they probably reached different fillings of the orbitals. So the differences from parallel spins in the list aren't couplings of the spins, and the order is in doubt.", "It is a half-metal, with its gap in the minority spin. r²SCAN puts the filled 5f levels of uranium and neptunium too high and the empty ones too low, which can close a gap, and then makes its magnetic order and spin polarisation unreliable.", "The ground state's bands, in r²SCAN+rVV10, touch or overlap only slightly, and that functional can close a real gap.", "Spin–orbit coupling takes the ground state's density of states at the Fermi level from 0.09 to 0.00 per eV per atom."]}}